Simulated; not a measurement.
{"formula": "In4CrCl7", "space_group": "C2/m", "property": "band gap", "method": {"name": "HSE06, without phonons or spin–orbit coupling", "program": "dft", "known_error": "In our tests HSE06 and r²SCAN disagreed on which magnets are half-metals, as on Co₂MnSi and Co₂FeSi, and we have no test of one spin's gap against measurement."}, "notes": ["HSE06 exaggerates a metal's splitting of the spins, and can make a half-metal of one that really has no such gap, or no moments.", "The calculation keeps the crystal's symmetry, so it could miss a gap that needs orbitals or charges to order, or atoms to pair.", "The remaining notes are on the crystal's structure and ground state.", "r²SCAN+U+rVV10 can choose the wrong magnetic order, or give one to a crystal that really has none."], "caution": "Some of these results are doubtful; see the notes after them.", "values": {"band_gap_eV": 0.0, "gap_of_one_spin_eV": 2.0, "sizes_of_the_largest_moments_within_atomic_spheres_μB": {"Cr": 3.16}}, "structure": {"cell": {"a": 19.324, "b": 4.951, "c": 6.829, "beta": 105.74}, "sites": [["In", "4i", 0.3131, 0, 0.7902], ["In", "4i", 0.4234, 0, 0.3712], ["Cr", "2a", 0, 0, 0], ["Cl", "2b", 0, 0.5, 0], ["Cl", "4i", 0.083, 0, 0.3299], ["Cl", "4i", 0.1014, 0, 0.857], ["Cl", "4i", 0.282, 0, 0.3405]], "relaxed_in": "r²SCAN+U+rVV10 (U = 1 eV on Cr)", "starting_structure": "a calculated one from the Alexandria database"}, "ground_state": {"method": "r²SCAN+U+rVV10", "program": "dft", "energy_above_hull_meV_per_atom": 49, "band_gap_eV": 0.0, "magnetic_order": "ferromagnetic", "kind_of_order_is_decided_in_this_method": false}, "notes_on_the_results": {"notes": ["It is a half-metal in HSE06: the minority spin has a gap of 2.00 eV, with the Fermi level about 0.2 eV above the gap's lower edge.", "In r²SCAN+U+rVV10 it isn't a half-metal.", "HSE06's run for the gap ends with other moments than the ground state's: the net moment per formula unit goes from 3.35 to 3.00 μB.", "The remaining notes are on the crystal's structure and ground state.", "The magnetic order is undecided, since the lowest states are too close to rank with confidence.", "The crystal comes out as a metal with its U, which suits insulators: a U favours moments, and an order of charges or orbitals that would open a gap can be missed."]}, "run_times": {"this_property": ["HSE06 single point with band energies (12 atoms, 48 k-points, bands at 8 k-points, spin-polarised): 49 s on 16 vCPUs (Intel Xeon).", "HSE06 single point with band energies (12 atoms, 48 k-points, bands at 8 k-points, spin-polarised): 42 s on 32 vCPUs (Intel Xeon).", "PBEsol+U single point, 2 runs (12 atoms, 9 k-points, spin-polarised): 5 s each on 4 vCPUs (AMD EPYC).", "PBEsol+U search for the lowest filling of the orbitals (12 atoms, 9 k-points, spin-polarised, light settings): 13 s on 4 vCPUs (AMD EPYC).", "Together these used 37 vCPU-minutes."]}}